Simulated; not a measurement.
{"formula": "LuAuGe", "space_group": "P6_3mc", "property": "plasma frequency and Fermi velocity", "method": {"name": "r²SCAN", "program": "The DFT code and BoltzTraP2 26.3.1", "known_error": "In our tests on 28 metals, its plasma frequencies missed the measured ones by 13% in the median and were mostly too high, most of all in the magnets Fe and FeSn, at 1.7 and 2.6 times the measured."}, "notes": ["BoltzTraP2 interpolated the bands from 910 irreducible k-points. The sums over the Fermi surface are at 300 K, without spin–orbit coupling. The plasma frequency is Drude's, unscreened. All electrons are taken to have one mean free path λ, which isn't calculated. Correlations that make electrons heavier are left out."], "caution": "Some of these results are doubtful; see the notes after them.", "values": {"plasma_frequency_eV": 1.33, "rms_fermi_velocity_1e5_m_per_s": 3.42, "resistivity_times_mean_free_path_1e-16_ohm_m2": 123, "lowest_plasma_frequency_eV": 0.97, "highest_plasma_frequency_eV": 1.47, "resistivity_times_mean_free_path_along_best_axis_1e-16_ohm_m2": 104, "resistivity_times_mean_free_path_along_worst_axis_1e-16_ohm_m2": 198}, "structure": {"cell": {"a": 4.394, "c": 7.151}, "sites": [["Lu", "2a", 0, 0, 0], ["Au", "2b", "1/3", "2/3", 0.2015], ["Ge", "2b", "1/3", "2/3", 0.7957]], "relaxed_in": "r²SCAN", "starting_structure": "a measured one from the Crystallography Open Database"}, "ground_state": {"method": "r²SCAN", "program": "dft", "energy_above_hull_meV_per_atom": 0, "magnetic_order": "none"}, "notes_on_the_results": {"notes": ["The plasma frequency is 1.47 eV in the ab plane and 0.97 along c, with a root mean square of 1.33. On their own k-mesh, these sums have 0.11 states per eV and atom at the Fermi level.", "The resistivity times λ is 104 × 10⁻¹⁶ Ω m² in the ab plane and 198 along c, with a harmonic mean of 123.", "In this method it has few carriers, whose number rests on a slight overlap of the bands, so these figures are only rough."]}, "run_times": {"this_property": ["r²SCAN single point with band energies, 2 runs (6 atoms, 486 k-points): 22 s (bands at 64 k-points) and 30 s (bands at 135 k-points) on 4 vCPUs (AMD EPYC).", "r²SCAN single point with band energies, 5 runs (6 atoms, 486 k-points): from 13 s (bands at 320 k-points) to 32 s (bands at 910 k-points) on 16 vCPUs, summing to 96 s.", "BoltzTraP2, band interpolation and Boltzmann transport, 4 runs (6 atoms, 5 bands): from 3 s (135 irreducible k-points) to 10 s (910 irreducible k-points) on 4 vCPUs (AMD EPYC), summing to 21 s.", "Together these used 30 vCPU-minutes."]}}